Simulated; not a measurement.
{"formula": "C13H13ClN4O", "space_group": "P-1", "property": "band gap under pressure", "method": {"name": "r²SCAN+rVV10, from cells of slightly less and more volume with the shape and atoms relaxed, at 0 K", "program": "dft", "known_error": "In our tests of r²SCAN on nine mostly stiff crystals without moments, the gap's dE/d ln V was on average 1.0 eV from the measured one and its dE/dP 7 meV per GPa, though a soft crystal's error per GPa can be many times that."}, "notes": ["Its molecules, chains or layers are only weakly bound to one another, so the modulus, and any slope per GPa, is rough.", "The remaining notes are on the crystal's structure and ground state.", "In a crystal of molecules, the gap in r²SCAN+rVV10 was typically 35 to 45% narrower than by G₀W₀ in our tests."], "values": {"gap_slope_with_pressure_meV_per_GPa": -113, "gap_slope_with_log_volume_eV": 1.35, "least_direct_gap_slope_with_log_volume_eV": 1.37, "hydrostatic_bulk_modulus_GPa": 11.9}, "structure": {"cell": {"a": 8.044, "b": 8.755, "c": 9.086, "alpha": 82.39, "beta": 82.4, "gamma": 73.92}, "sites": [["C", "2i", 0.0035, 0.0148, 0.1867], ["C", "2i", 0.0525, 0.2234, 0.6645], ["C", "2i", 0.0667, 0.371, 0.6945], ["C", "2i", 0.0877, 0.2413, 0.0961], ["C", "2i", 0.1426, 0.1555, 0.5369], ["C", "2i", 0.1766, 0.9, 0.8247], ["C", "2i", 0.175, 0.4474, 0.5996], ["C", "2i", 0.2003, 0.7351, 0.8606], ["C", "2i", 0.2421, 0.7722, 0.2161], ["C", "2i", 0.2527, 0.2318, 0.4431], ["C", "2i", 0.2694, 0.3776, 0.4749], ["C", "2i", 0.3101, 0.9814, 0.8319], ["C", "2i", 0.3412, 0.7816, 0.3441], ["H", "2i", -0.0034, 0.4243, 0.7933], ["H", "2i", 0.1294, 0.0414, 0.5134], ["H", "2i", 0.1855, 0.4254, -0.0001], ["H", "2i", 0.1857, 0.5617, 0.6244], ["H", "2i", 0.2478, 0.6482, 0.2043], ["H", "2i", 0.2791, 0.7433, 0.4518], ["H", "2i", 0.2628, 0.1123, 0.8255], ["H", "2i", 0.2987, 0.8235, 0.1126], ["H", "2i", 0.3245, 0.1779, 0.345], ["H", "2i", 0.3401, 0.2443, 0.0535], ["H", "2i", 0.3513, 0.903, 0.345], ["H", "2i", 0.3562, 0.4365, 0.4027], ["H", "2i", 0.473, 0.7038, 0.3299], ["O", "2i", 0.4625, 0.9184, 0.8516], ["N", "2i", 0.0556, 0.8568, 0.2355], ["N", "2i", 0.0776, 0.6618, 0.9017], ["N", "2i", 0.1306, 0.0864, 0.1447], ["N", "2i", 0.2156, 0.31, 0.0453], ["Cl", "2i", 0.4082, 0.6062, 0.8531]], "relaxed_in": "r²SCAN+rVV10", "starting_structure": "a measured one from the Crystallography Open Database"}, "ground_state": {"method": "r²SCAN+rVV10", "program": "dft", "energy_above_hull_meV_per_atom": 241, "band_gap_eV": 2.8, "magnetic_order": "none"}, "notes_on_the_results": {"notes": ["With 2% less and more volume (steps of 0.02 in ln V), and the shape and atoms relaxed, the pressure changes by +0.26 and −0.22 GPa, which is a bulk modulus of 11.9 GPa. Each 1% of volume changes a by 0.30%, b by 0.24% and c by 0.57%, and the angles too.", "The r²SCAN+rVV10 gap changes by −27 meV when squeezed and by +27 meV when stretched, so dE/d ln V is 1.35 eV and dE/dP is −113.2 meV per GPa.", "The gap stays direct, so the least direct gap has nearly the same slope."]}, "run_times": {"this_property": ["r²SCAN+rVV10 relaxation in a fixed cell, 11 runs (64 atoms, 80 k-points): from 50 s (1 step) to 6.9 min (11 steps) on 16 vCPUs (Intel Xeon), summing to 28 min.", "r²SCAN+rVV10 single point with band energies, 3 runs (64 atoms, 3×3×3 k-mesh, bands at 55 k-points): 24 to 85 s each on 16 vCPUs (Intel Xeon), summing to 2.3 min.", "Together these used 8.2 vCPU-hours."]}}